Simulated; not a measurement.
{"material": "amorphous SiO₂/largely crystalline HfO₂ with an oxide layer of 50% Nb and 50% W", "family": "dipole layers between amorphous silica and largely crystalline hafnia", "design": {"dopant": "W", "codopant": "Nb", "share": 50}, "added_cations_1e14_per_cm2": {"Nb": 3.63, "W": 3.63}, "method": "Learned potentials made this structure. NEP89 quenched the two films, and PET-MAD relaxed them, and then, with every mass set to 25 u, melted the middle of the stack at 5000 K, held it at 3200 K for 4.5 ps, cooled it to 1400 K in 9 ps and then to 100 K, and relaxed it. r²SCAN at 500 eV (PAW, Γ point, dipole correction) then relaxed it for up to 12 steps, towards 0.12 eV/Å. Atoms tagged 0 stayed where the potentials put them, and those tagged 2 moved as one body. The undoped stacks' and crystalline oxides' values were calculated beforehand in the DFT code, with the same PAW files. A threshold shift is the vacuum step of a blank, which is the same stack with a layer of HfO₂, less this stack's.", "check_against_measurements": "This method missed its check: for six elements, differences between mean shifts were 0.32 V off, where 0.25 was allowed and predicting no change gives 0.44. That supports a large change's direction, and not its size. The other quantities are unchecked. No measured shift was compared for Nb. No measured shift was compared for W.", "limits": "There is no silicon channel, gate metal or fixed charge, and the layer was put at the interface by hand. The potentials have no explicit long-range electrostatics. PET-MAD's energies favour large dipoles more than r²SCAN's do, so it probably exaggerates differences between layers. The slab's free faces can set its gap. The melt's height is fixed by an assumed volume for each oxide, which the added thickness mostly repeats.", "note": "This is one small glass. Its step scatters from glass to glass by 0.6 to 1.2 V, depending on the layer, so only the mean of many is a prediction. A state's shares are as the DFT code divides it among the atoms, and another division would give other shares.", "zero_of_the_shifts": "The blank only adds HfO₂ to HfO₂, which should shift nothing, yet its vacuum step lies 0.26 ± 0.05 V from that of the stack with no layer, for an unknown cause. So the zero of these shifts is unsure by about that much, and those from the blank were mostly more negative than the measured ones. This layer's mean shift is negative from the blank and positive from the stack with no layer, so the calculation doesn't show which way it moves a threshold.", "threshold_shift_of_all_cells_V": {"mean": -0.251, "standard_error": 0.067, "cells": 125, "mean_from_the_stack_with_no_layer": 0.015}, "r2SCAN": {"vacuum_step_hafnia_less_silica_eV": -1.167, "slab_gap_eV": 2.602, "highest_filled_state_shares": {"O": 0.95, "Si": 0.0, "Hf": 0.05, "Nb": 0.0, "W": 0.0}, "lowest_empty_state_shares": {"O": 0.37, "Si": 0.0, "Hf": 0.04, "Nb": 0.04, "W": 0.55}, "threshold_shift_V": 0.251, "largest_force_left_eV_per_angstrom": 0.109, "dopants": {"Nb": {"effective_coordination_number": 4.56, "oxygen_bond_angstrom": 1.903, "share_of_its_oxygens_on_Si": 0.22, "share_of_its_oxygens_on_Hf": 0.5}, "W": {"effective_coordination_number": 5.33, "oxygen_bond_angstrom": 1.883, "share_of_its_oxygens_on_Si": 0.18, "share_of_its_oxygens_on_Hf": 0.5}}, "Si_O_Si_bridges": 44, "oxygens_on_one_Si": 8, "O_O_bonds": 0}, "structure_from_the_learned_potentials": {"cell_angstrom": [10.5, 10.5, 31.0], "elements": "O O O O O O O O O O Si O O Si O Si O Si Si Si O O Si O Si Si O O O O O O O O O Si Si Si Si O O O O Si Si Si Si O O O O O O Si O Si Si Si O Si Si O O O Si O O O O O O O O O Hf O O Hf O O O O Hf Hf O Hf Hf O O O O O O O Hf Hf Hf O O O Hf O O O O Hf O O O O O Hf Hf O O O O Hf O O O Hf Hf O O Hf Hf O O O Hf O Hf O O Hf Hf O Hf O Hf O O O O O O O Nb O Nb O O O O O W O O Nb Nb O O O O W W O O W O O O O", "tags": "111111010110011001101100110001111110100000001100101011010100010101000000212212122222111121121111122112211112221212222211212122112222211111212211111111111111111111111111111111", "positions_angstrom": [[4.25, 2.881, 13.696], [4.608, 5.976, 13.333], [9.809, 10.179, 11.281], [1.485, 0.452, 10.077], [1.66, 2.6, 14.143], [2.492, 4.591, 12.653], [4.453, 9.65, 7.118], [2.267, 7.123, 13.086], [8.537, 1.467, 6.669], [8.172, 7.339, 10.482], [3.249, 5.999, 12.435], [7.376, 3.233, 5.356], [0.946, 4.693, 7.358], [2.756, 3.053, 13.05], [5.846, 0.194, 10.988], [6.876, 3.673, 9.28], [5.668, 2.308, 6.881], [6.76, 0.177, 12.338], [1.417, 2.004, 10.585], [7.638, 4.477, 6.397], [7.533, 4.716, 10.32], [6.982, 2.122, 9.723], [7.037, 1.801, 6.141], [3.736, 7.984, 9.177], [9.596, 1.045, 12.162], [0.014, 10.292, 9.832], [4.227, 7.091, 6.77], [0.634, 2.072, 6.949], [2.06, 8.692, 7.251], [10.229, 7.059, 13.77], [2.1, 3.822, 17.694], [3.726, 6.11, 10.876], [7.684, 6.69, 12.93], [10.474, 2.191, 11.376], [6.371, 4.085, 14.929], [10.15, 5.696, 7.382], [9.17, 6.004, 13.117], [1.544, 3.213, 7.687], [5.978, 0.838, 9.528], [6.539, 0.26, 5.764], [0.088, 8.867, 9.084], [5.784, 6.479, 8.746], [7.687, 3.846, 7.895], [4.573, 2.698, 8.007], [7.215, 7.732, 11.747], [4.771, 7.01, 9.974], [0.469, 8.68, 7.502], [9.09, 5.178, 6.256], [5.714, 7.637, 11.136], [5.279, 3.87, 8.922], [7.382, 9.186, 12.41], [10.352, 9.984, 6.726], [2.605, 2.228, 11.66], [1.246, 7.374, 14.363], [9.738, 0.863, 8.856], [0.482, 1.73, 14.826], [5.798, 6.813, 7.139], [8.752, 5.827, 10.286], [4.536, 1.378, 8.963], [9.944, 0.983, 7.256], [3.575, 8.362, 7.588], [9.661, 5.554, 11.614], [6.461, 5.6, 6.31], [5.537, 5.115, 17.591], [6.073, 9.755, 6.981], [5.863, 0.534, 13.628], [9.519, 5.755, 8.875], [6.605, 8.215, 6.829], [3.15, 3.108, 7.346], [6.627, 10.364, 8.396], [1.504, 2.949, 9.275], [10.481, 7.232, 6.984], [4.713, 1.306, 23.826], [3.011, 7.87, 21.778], [1.211, 8.027, 25.216], [1.208, 9.28, 23.633], [7.886, 9.995, 19.756], [6.46, 5.442, 24.116], [3.664, 4.837, 15.956], [1.213, 6.555, 23.828], [6.459, 4.067, 25.586], [8.207, 9.282, 23.633], [9.96, 5.444, 24.116], [4.713, 2.775, 25.218], [6.472, 5.046, 22.031], [1.465, 3.605, 21.57], [10.084, 1.26, 20.466], [10.036, 2.782, 21.766], [8.21, 6.558, 23.826], [4.579, 7.554, 19.796], [1.265, 2.283, 19.976], [1.214, 4.029, 23.636], [2.951, 6.46, 18.129], [3.83, 0.435, 15.308], [2.952, 6.404, 20.33], [1.261, 9.015, 21.553], [2.94, 0.964, 20.114], [2.962, 1.627, 25.644], [2.96, 4.068, 25.594], [8.882, 7.718, 19.757], [8.049, 3.825, 21.408], [9.956, 1.629, 25.643], [2.962, 6.879, 25.644], [4.742, 10.31, 20.138], [4.643, 2.216, 19.443], [4.114, 3.645, 17.958], [8.788, 5.087, 19.723], [6.46, 9.319, 25.591], [8.211, 1.31, 23.818], [4.711, 6.557, 23.824], [6.342, 2.474, 21.754], [9.958, 0.193, 24.117], [4.843, 3.862, 21.412], [6.459, 6.876, 25.643], [9.96, 6.878, 25.642], [4.717, 9.282, 23.631], [4.708, 4.03, 23.635], [2.96, 0.193, 24.116], [2.851, 10.419, 21.925], [1.148, 5.125, 20.28], [1.21, 1.305, 23.833], [4.836, 8.846, 21.513], [4.712, 8.026, 25.216], [6.578, 10.39, 21.949], [2.961, 9.32, 25.585], [8.211, 2.777, 25.212], [6.377, 1.125, 20.304], [6.564, 7.854, 21.603], [8.211, 4.035, 23.63], [6.465, 1.626, 25.641], [8.21, 8.027, 25.217], [9.959, 4.07, 25.587], [6.463, 0.19, 24.115], [3.048, 5.139, 22.011], [5.553, 7.098, 15.823], [4.934, 7.427, 17.773], [8.189, 8.881, 21.585], [10.011, 7.764, 21.822], [1.211, 2.778, 25.22], [4.978, 2.343, 16.601], [2.962, 5.44, 24.121], [9.956, 9.32, 25.588], [1.108, 10.3, 20.023], [0.102, 6.122, 18.254], [7.995, 1.249, 12.241], [1.172, 7.519, 20.078], [3.183, 2.539, 21.586], [8.909, 4.626, 13.98], [5.491, 1.991, 14.864], [6.565, 4.02, 19.752], [1.552, 5.568, 17.276], [6.13, 9.152, 17.854], [3.572, 8.659, 16.905], [3.988, 4.704, 19.75], [8.888, 9.026, 17.141], [7.427, 2.032, 15.084], [7.793, 8.634, 18.372], [1.342, 6.185, 15.511], [10.16, 0.946, 13.672], [5.094, 5.511, 15.082], [7.363, 4.817, 18.265], [9.88, 10.404, 21.95], [9.733, 5.342, 21.906], [8.352, 5.262, 16.427], [1.628, 8.771, 15.094], [2.645, 10.12, 16.301], [8.312, 3.673, 15.516], [7.093, 6.881, 18.217], [1.084, 0.704, 15.892], [10.135, 6.375, 20.376], [9.961, 2.802, 15.586], [7.749, 3.189, 17.36], [8.264, 2.033, 20.074], [2.78, 0.447, 17.907]]}, "structure_after_r2SCAN": {"cell_angstrom": [10.5, 10.5, 31.0], "elements": "O O O O O O O O O O Si O O Si O Si O Si Si Si O O Si O Si Si O O O O O O O O O Si Si Si Si O O O O Si Si Si Si O O O O O O Si O Si Si Si O Si Si O O O Si O O O O O O O O O Hf O O Hf O O O O Hf Hf O Hf Hf O O O O O O O Hf Hf Hf O O O Hf O O O O Hf O O O O O Hf Hf O O O O Hf O O O Hf Hf O O Hf Hf O O O Hf O Hf O O Hf Hf O Hf O Hf O O O O O O O Nb O Nb O O O O O W O O Nb Nb O O O O W W O O W O O O O", "tags": "111111010110011001101100110001111110100000001100101011010100010101000000212212122222111121121111122112211112221212222211212122112222211111212211111111111111111111111111111111", "positions_angstrom": [[4.35, 2.838, 13.506], [4.589, 5.868, 13.201], [9.862, 10.149, 11.277], [1.506, 0.432, 10.019], [1.788, 2.495, 14.09], [2.469, 4.518, 12.574], [4.453, 9.65, 7.118], [2.263, 7.093, 12.882], [8.537, 1.467, 6.669], [8.124, 7.317, 10.43], [3.226, 5.919, 12.312], [7.376, 3.233, 5.356], [0.946, 4.693, 7.358], [2.819, 2.994, 12.961], [5.857, 0.148, 10.965], [6.876, 3.673, 9.28], [5.668, 2.308, 6.881], [6.824, 0.098, 12.268], [1.442, 1.972, 10.549], [7.638, 4.477, 6.397], [7.536, 4.703, 10.327], [6.975, 2.122, 9.727], [7.037, 1.801, 6.141], [3.736, 7.984, 9.177], [9.632, 1.021, 12.132], [0.027, 10.287, 9.816], [4.227, 7.091, 6.77], [0.634, 2.072, 6.949], [2.06, 8.692, 7.251], [10.238, 7.084, 13.68], [2.2, 3.63, 17.42], [3.712, 6.013, 10.76], [7.696, 6.613, 12.879], [10.508, 2.164, 11.349], [6.462, 3.941, 14.65], [10.15, 5.696, 7.382], [9.22, 5.993, 13.038], [1.544, 3.213, 7.687], [5.978, 0.838, 9.528], [6.539, 0.26, 5.764], [0.088, 8.867, 9.084], [5.784, 6.479, 8.746], [7.687, 3.846, 7.895], [4.573, 2.698, 8.007], [7.194, 7.662, 11.716], [4.755, 6.981, 9.952], [0.469, 8.68, 7.502], [9.09, 5.178, 6.256], [5.674, 7.58, 11.152], [5.279, 3.87, 8.922], [7.429, 9.115, 12.352], [10.352, 9.984, 6.726], [2.661, 2.16, 11.585], [1.286, 7.346, 14.19], [9.738, 0.863, 8.856], [0.558, 1.702, 14.764], [5.798, 6.813, 7.139], [8.742, 5.823, 10.26], [4.536, 1.378, 8.963], [9.944, 0.983, 7.256], [3.575, 8.362, 7.588], [9.714, 5.588, 11.534], [6.461, 5.6, 6.31], [5.612, 4.91, 17.23], [6.073, 9.755, 6.981], [5.939, 0.408, 13.582], [9.519, 5.755, 8.875], [6.605, 8.215, 6.829], [3.15, 3.108, 7.346], [6.627, 10.364, 8.396], [1.504, 2.949, 9.275], [10.481, 7.232, 6.984], [4.861, 1.042, 23.471], [3.135, 7.651, 21.457], [1.358, 7.763, 24.861], [1.356, 9.016, 23.278], [8.077, 9.833, 19.392], [6.607, 5.178, 23.76], [3.693, 4.622, 15.686], [1.361, 6.291, 23.473], [6.607, 3.803, 25.231], [8.354, 9.018, 23.278], [10.108, 5.18, 23.761], [4.86, 2.511, 24.862], [6.614, 4.808, 21.682], [1.549, 3.402, 21.215], [10.199, 1.038, 20.103], [10.148, 2.509, 21.441], [8.358, 6.294, 23.471], [4.69, 7.346, 19.495], [1.372, 2.08, 19.649], [1.361, 3.765, 23.281], [3.038, 6.306, 17.806], [3.755, 0.389, 15.011], [3.063, 6.202, 20.013], [1.394, 8.804, 21.196], [3.076, 0.786, 19.807], [3.11, 1.363, 25.288], [3.108, 3.804, 25.239], [9.039, 7.551, 19.392], [8.175, 3.59, 21.072], [10.103, 1.365, 25.288], [3.11, 6.615, 25.289], [4.87, 10.105, 19.798], [4.792, 2.043, 19.194], [4.2, 3.452, 17.675], [8.861, 4.934, 19.426], [6.608, 9.055, 25.236], [8.358, 1.046, 23.462], [4.858, 6.293, 23.469], [6.483, 2.249, 21.413], [10.106, -0.071, 23.762], [4.965, 3.621, 21.051], [6.607, 6.612, 25.288], [10.108, 6.614, 25.287], [4.864, 9.018, 23.276], [4.855, 3.766, 23.28], [3.108, -0.071, 23.761], [3.0, 10.176, 21.586], [1.284, 4.924, 19.9], [1.357, 1.041, 23.478], [4.962, 8.635, 21.166], [4.86, 7.762, 24.86], [6.727, 10.158, 21.589], [3.108, 9.056, 25.23], [8.358, 2.513, 24.857], [6.516, 0.916, 19.96], [6.703, 7.638, 21.214], [8.358, 3.77, 23.275], [6.613, 1.362, 25.285], [8.357, 7.763, 24.862], [10.106, 3.806, 25.232], [6.61, -0.074, 23.76], [3.172, 4.91, 21.661], [5.523, 6.992, 15.58], [4.978, 7.418, 17.484], [8.323, 8.66, 21.222], [10.135, 7.501, 21.482], [1.358, 2.514, 24.865], [5.185, 2.118, 16.393], [3.109, 5.176, 23.765], [10.103, 9.056, 25.233], [1.263, 10.092, 19.67], [0.173, 5.919, 17.926], [8.024, 1.198, 12.162], [1.302, 7.324, 19.729], [3.278, 2.334, 21.268], [9.066, 4.567, 13.825], [5.636, 1.961, 14.641], [6.627, 3.844, 19.408], [1.654, 5.376, 16.978], [6.278, 9.069, 17.526], [3.612, 8.659, 16.754], [4.09, 4.506, 19.41], [8.99, 8.769, 16.744], [7.617, 1.966, 14.819], [7.922, 8.467, 18.024], [1.472, 6.105, 15.253], [10.18, 0.944, 13.641], [5.156, 5.346, 14.902], [7.427, 4.734, 17.984], [10.032, 10.154, 21.583], [9.955, 5.058, 21.557], [8.183, 5.246, 16.116], [1.678, 8.736, 14.918], [2.668, 10.096, 16.093], [8.416, 3.585, 15.321], [7.111, 6.762, 17.989], [1.056, 0.637, 15.846], [10.269, 6.164, 20.034], [10.125, 2.842, 15.506], [7.99, 3.094, 17.136], [8.383, 1.865, 19.725], [2.945, 0.497, 17.652]]}, "run_times": ["melt and quench of 2 cells with the learned potential PET-MAD, 64 runs (174 atoms): 2,181 to 5,642 s each on 4 vCPUs (AMD EPYC, Intel Xeon).", "r²SCAN relaxation, 128 runs (174 atoms): 111 to 949 s each on 16 vCPUs (AMD EPYC, Intel Xeon).", "HSE06 single point, 4 runs (174 atoms): 442 to 530 s each on 16 vCPUs (AMD EPYC)."]}